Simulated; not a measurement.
{"formula": "Y2Cr3O12", "space_group": "P-1", "property": "refractive index and optical absorption", "method": {"name": "r²SCAN by independent particles, moved to HSE06's gap, without excitons, local fields, phonons or spin–orbit coupling", "program": "dft", "known_error": "In our tests on 54 crystals with direct gaps over 1.2 eV, it missed the refractive index measured below the gap by 3% on average, while Abbe numbers were about a quarter too high, and absorption near the edge was often only half the measured."}, "notes": ["The chromate ion also absorbs light below this gap, by an excitation within the ion, so the gap is no edge of absorption. The onsets and the Abbe number are then too high, and the index too low.", "The onsets share the error of HSE06's gap. We have no test on chromates, and in our tests on 35 oxides of other early transition metals with wide gaps, HSE06 lay 1.0 eV above the measured edge of absorption on average.", "The remaining notes are on the crystal's structure and ground state.", "The gap in r²SCAN is typically 20 to 30% too narrow, by our tests."], "caution": "The crystal's structure or ground state is in some doubt; see the notes after the results.", "structure": {"cell": {"a": 5.032, "b": 6.747, "c": 14.05, "alpha": 84.35, "beta": 80.03, "gamma": 68.64}, "sites": [["Y", "2i", 0.1208, 0.2053, 0.0471], ["Y", "2i", 0.1371, 0.8696, 0.374], ["Cr", "2i", 0.3483, 0.9823, 0.7977], ["Cr", "2i", 0.3714, 0.6201, 0.1211], ["Cr", "2i", 0.4071, 0.2751, 0.4523], ["O", "2i", 0.1382, 0.0248, 0.9083], ["O", "2i", 0.1694, 0.5426, 0.0592], ["O", "2i", 0.2096, 0.2819, 0.5577], ["O", "2i", 0.1963, 0.6888, 0.2267], ["O", "2i", 0.1746, 0.9003, 0.7317], ["O", "2i", 0.3052, 0.1474, 0.3822], ["O", "2i", 0.2461, 0.86, 0.5315], ["O", "2i", 0.3256, 0.5694, 0.8695], ["O", "2i", 0.3362, 0.1862, 0.1803], ["O", "2i", 0.3728, 0.5131, 0.4072], ["O", "2i", 0.4033, 0.1876, 0.7427], ["O", "2i", 0.4477, 0.8235, 0.0574]], "relaxed_in": "r²SCAN", "starting_structure": "a calculated one from the Materials Project"}, "values": {"refractive_index_at_long_wavelengths": 2.22, "electronic_permittivity": 4.91, "refractive_index_at_589_nm": 2.33, "refractive_index_at_589_nm_by_polarisation": {"at 42° from b": 2.3, "at 47° from a": 2.34, "at 43° from c": 2.35}, "birefringence_at_long_wavelengths": 0.051, "birefringence_at_589_nm": 0.05, "abbe_number": 14, "onset_of_direct_absorption_at_1_per_μm_eV": 3.48, "onset_above_band_gap_eV": 0.18, "onset_of_direct_absorption_at_10_per_μm_eV": 3.8, "direct_absorption_at_589_nm_per_μm": 0, "efficiency_of_an_ideal_solar_cell_0.5_μm_thick_by_direct_absorption_percent": 1.3}, "ground_state": {"method": "r²SCAN", "program": "dft", "energy_above_hull_meV_per_atom": 31, "magnetic_order": "none"}, "notes_on_the_results": {"notes": ["Every transition is moved up by 1.09 eV, which makes the least direct gap 3.35 eV, as in HSE06. The band gap in HSE06 is 3.30 eV, and without phonons nothing is absorbed between the two.", "The transition across r²SCAN's least direct gap, at Γ, is forbidden or nearly so: its Kane energy 2|p|²/m is under 0.01 eV. The first transition at that point whose mean Kane energy is 1 eV or more lies 1.31 eV higher.", "Some polarisation reaches 1 per μm at 3.44 eV, and at 3.63 eV all of them do, a spread of 0.18 eV. The first polarisation lies at 47° from b and the last at 31° from a, 82° apart.", "Up to 10 eV, the mean ε₂, smoothed by 0.1 eV, has peaks of 7.0 at 4.5 eV, 5.1 at 6.1 eV and 6.3 at 8.3 eV.", "The remaining notes are on the crystal's structure and ground state.", "The crystal lies 31 meV per atom above another structure of this formula, one built by analogy with a form of Y₂Mo₃O₁₂, in space group Pba2."]}, "run_times": {"this_property": ["HSE06 single point with band energies (34 atoms, 30 k-points, bands at 8 k-points): 78 s on 32 vCPUs (Intel Xeon).", "r²SCAN single point with independent-particle optics (34 atoms, 40 k-points, 283 bands, k·p interpolation between the k-points): 78 s on 16 vCPUs (Intel Xeon).", "r²SCAN single point with independent-particle optics (34 atoms, 40 k-points, 1 k-point for the optics, 98 empty bands): 36 s on 16 vCPUs (Intel Xeon).", "Together these used 72 vCPU-minutes."]}}